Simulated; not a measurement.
{"formula": "KMgCl3", "space_group": "P4/mbm", "property": "band gap", "method": {"name": "HSE06, without phonons or spin–orbit coupling, but for the values that name the coupling", "program": "dft", "known_error": "In our tests on ten ionic halides to which it gave 4 to 6 eV, HSE06 was 1.1 to 2.6 eV narrower than the measured band gap."}, "caution": "The crystal's structure or ground state is in some doubt; see the notes after the results.", "values": {"band_gap_eV": 6.0, "gap_type": "indirect", "valence_top_at": "Z", "conduction_bottom_at": "Γ", "least_direct_gap_eV": 6.31, "least_direct_gap_at": "Γ", "band_gap_with_spin_orbit_eV": 5.98}, "structure": {"cell": {"a": 6.912, "c": 5.058}, "sites": [["K", "2c", 0, 0.5, 0.5], ["Mg", "2a", 0, 0, 0], ["Cl", "2b", 0, 0, 0.5], ["Cl", "4g", 0.2006, 0.7006, 0]], "relaxed_in": "r²SCAN", "starting_structure": "a calculated one from the Materials Cloud three-dimensional crystals database, as copied in the data set Massive Atomic Diversity"}, "ground_state": {"method": "r²SCAN", "program": "dft", "energy_above_hull_meV_per_atom": 13, "band_gap_eV": 5.46, "magnetic_order": "none"}, "notes_on_the_results": {"notes": ["The gap with spin–orbit coupling is HSE06's, less the 0.02 eV that the coupling takes from the gap in r²SCAN on this structure.", "The remaining notes are on the crystal's structure and ground state.", "The crystal lies 13 meV per atom above another structure of this formula, one from Alexandria in space group Pnma."]}, "run_times": {"this_property": ["HSE06 single point with band energies (10 atoms, 36 k-points, bands at 3 k-points): 12 s on 16 vCPUs (AMD EPYC).", "r²SCAN+SOC single point with band energies (10 atoms, 48 k-points, with a search for the band edges over many further k-points): 12 s on 16 vCPUs (AMD EPYC).", "Together these used 6.4 vCPU-minutes.", "Of these, the runs added for a study of the band edges with spin–orbit coupling (methods run: r²SCAN+SOC) used 3.2 vCPU-minutes.", "A calculation may also rest on runs that weren't added for it."]}}